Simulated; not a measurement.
{"formula": "Sc8BiSb5", "space_group": "I-4", "property": "plasma frequency and Fermi velocity", "method": {"name": "r²SCAN", "program": "The DFT code and BoltzTraP2 26.3.1", "known_error": "In our tests on 28 metals, its plasma frequencies missed the measured ones by 13% in the median and were mostly too high, most of all in the magnets Fe and FeSn, at 1.7 and 2.6 times the measured."}, "notes": ["BoltzTraP2 interpolated the bands from 5526 irreducible k-points. The sums over the Fermi surface are at 300 K, without spin–orbit coupling. The plasma frequency is Drude's, unscreened. All electrons are taken to have one mean free path λ, which isn't calculated. Correlations that make electrons heavier are left out.", "These are the figures of the magnetic order that is given, and can change much with that order.", "The remaining notes are on the crystal's structure and ground state.", "r²SCAN can give a metal moments that are too large, or that the real one lacks, and can choose the wrong order."], "values": {"plasma_frequency_eV": 0.99, "rms_fermi_velocity_1e5_m_per_s": 1.87, "resistivity_times_mean_free_path_1e-16_ohm_m2": 100.0, "lowest_plasma_frequency_eV": 0.99, "highest_plasma_frequency_eV": 1.0, "resistivity_times_mean_free_path_along_best_axis_1e-16_ohm_m2": 99.1, "resistivity_times_mean_free_path_along_worst_axis_1e-16_ohm_m2": 100, "spin_polarisation_of_current_percent": 87}, "structure": {"cell": {"a": 8.75, "c": 8.746}, "sites": [["Sc", "8g", 0.0788, 0.1738, 0.3013], ["Sc", "8g", 0.0783, 0.3313, 0.9527], ["Bi", "2a", 0, 0, 0], ["Sb", "2c", 0, 0.5, 0.25], ["Sb", "8g", 0.1259, 0.2496, 0.6267]], "relaxed_in": "r²SCAN", "starting_structure": "a calculated one from the Alexandria database"}, "ground_state": {"method": "r²SCAN", "program": "dft", "energy_above_hull_meV_per_atom": 25, "magnetic_order": "ferromagnetic"}, "notes_on_the_results": {"notes": ["The plasma frequency is 0.99 eV in the ab plane and 1.00 along c, with a root mean square of 0.99.", "The resistivity times λ is 100 × 10⁻¹⁶ Ω m² in the ab plane and 99.1 along c, with a harmonic mean of 100.", "The mean plasma frequency is 0.96 eV for the majority spin and 0.25 eV for the minority spin, which add in squares. In these sums the two spins have 0.20 and 0.06 states per eV and atom, with root-mean-square velocities of 2.04 and 1.01 × 10⁵ m/s. With one relaxation time, the current's spin polarisation is 87%, in favour of the majority spin."]}, "run_times": {"this_property": ["r²SCAN single point with band energies, 21 runs (14 atoms, 256 k-points, spin-polarised): from 43 s (bands at 36 k-points) to 3.3 min (bands at 614 k-points) on 16 vCPUs (AMD EPYC), summing to 51 min.", "BoltzTraP2, band interpolation and Boltzmann transport, 5 runs (14 atoms, 17 bands): from 5 s (36 irreducible k-points) to 22 s (1,760 irreducible k-points) on 4 vCPUs (Intel Xeon), summing to 48 s.", "BoltzTraP2, band interpolation and Boltzmann transport (14 atoms, 17 bands, 5,526 irreducible k-points): 3.0 min on 32 vCPUs (AMD EPYC).", "Together these used 15 vCPU-hours."]}}